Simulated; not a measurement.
{"property": "how strain changes a hop's barrier", "host": "zinc-blende CdTe", "formula": "CdTe", "defect": "an interstitial Cl", "symbol": "Cl_i", "method": "Plane-wave PAW DFT, in a supercell of 256 sites with one k-point away from Γ, Gaussian smearing of 0.01 eV and no symmetry, at 0 K and without vibrations, dispersion or spin–orbit coupling. The starts are the lowest form and the highest saddle of the lowest path for long-range travel that a search with elastic bands had found in r²SCAN, without strain and with an older build. r²SCAN relaxed the atoms to 0.005 eV/Å without strain, and to 0.01 at each strain of the series. The saddle, to twice those forces, came from a minimum-mode search that tested its curvature and order once but not its ends, and was mostly followed by relaxations across that mode and our own Newton steps along it. HSE06, PBEsol and DD-r²SCAN each moved the atoms again, without strain. Each method has its own lattice and elastic constants, and its cutoff's middle is 450 eV in r²SCAN, 390 eV in HSE06, 390 eV in PBEsol and 450 eV in DD-r²SCAN. DD-r²SCAN is a dielectric-dependent global hybrid on r²SCAN, whose 13.3% of exact exchange is the inverse of r²SCAN's optical permittivity. Each relaxed cell was searched for lower electronic states. A strained one starts from the unstrained structure and magnetic order, so another form may come lower under strain. Dipoles come from the stress less the perfect supercell's, averaged over the defect's own symmetry. Charged formation energies have Kumagai and Oba's correction, with r²SCAN's static permittivity and its slope in the strain. Their dipoles take the band edge's own slope, in place of the program's estimated offset. A barrier is a plain difference of energies.", "known_error": "This kind missed its check against measurements. The main methods missed five measured migration volumes, all small, by 93% of their mean size on average. Only one was in a host with a gap, germanium, where r²SCAN has the right sign but over twice the size. No saddle's anisotropy was checked. A migration volume can depend on the supercell's size, mostly in oxides and Ge. In r²SCAN a larger supercell changed 13 of 77 migration volumes by over 10% and 0.5 Å³, with a median of 19% among those. Ten of them were among the 32 in oxides, and two among the five in Ge.", "definitions": "Strain and stress are positive in tension. The conventional cell's a lies along x and its b in the plane of x and y, and tensors are listed as xx, yy, zz, yz, xz and xy. The elastic dipole is minus the formation energy's slope in the strain, with the atoms' chemical potentials fixed. The relaxation volume is that energy's slope in the pressure, where 1 Å³ is 6.24 meV/GPa. It's the crystal's change of volume at a fixed number of sites. An atom's listed neighbours are only its nearest, and may leave out bonds that are over about a tenth longer. A charged defect's values depend on where its electrons go, and have the Fermi level tied to the valence band's top unless they name the conduction band. Where a strain splits either edge, dipoles and slopes take its mean. The barrier is the saddle's energy over the lowest form's, which needn't lie beside it, and leaves out the defect's formation. The migration dipole is the saddle's less the mean over the lowest form's orientations, and a positive migration volume means that pressure raises the barrier. Under biaxial strain the crystal is a film on the named plane with a free face, and under uniaxial stress a bar along the named direction with free sides, both by linear elasticity. Slopes are for the printed orientation under each equivalent plane or direction. The series takes at each sign the one that lowers the energy most, as if the defect could turn, and does so for the form and the saddle separately, so it gives the easiest copy of this hop, which needn't be enough for long-range travel. The barrier's slopes hold only while a strain splits the lowest form's orientations by less than kT.", "notes": ["Another saddle on the path lay within 0.15 eV of this one, and could become the highest under strain.", "This charge needn't be the stable one at a given Fermi level.", "PBEsol has no value for the lowest form, since an atom moved 0.71 Å from r²SCAN's structure.", "At a biaxial strain of +1% in r²SCAN, the lowest form may have changed its form, as an atom moved 0.31 Å.", "At a biaxial strain of +2% in r²SCAN, the lowest form may have changed its form, as an atom moved 0.37 Å."], "host_crystal": {"space_group": "F-43m", "a_b_c_Å": {"r²SCAN": [6.557, 6.557, 6.557], "HSE06": [6.564, 6.564, 6.564], "PBEsol": [6.489, 6.489, 6.489], "DD-r²SCAN": [6.542, 6.542, 6.542]}, "volume_per_atom_Å3": {"r²SCAN": 35.25, "HSE06": 35.35, "PBEsol": 34.16, "DD-r²SCAN": 34.99}, "bulk_modulus_GPa": {"r²SCAN": 40, "HSE06": 40, "PBEsol": 41, "DD-r²SCAN": 42}, "elastic_constants_in_r²SCAN_GPa": {"C11": 52, "C12": 35, "C44": 20}, "band_gap_eV": {"r²SCAN": 1.17, "HSE06": 1.5, "PBEsol": 0.65, "DD-r²SCAN": 1.83}, "gap_under_pressure_meV_per_GPa": {"r²SCAN": 79.7, "HSE06": 86.0, "PBEsol": 70.5, "DD-r²SCAN": 83.7}}, "lowest_form": {"charge": 1, "net_spin_μB": 0, "structure_in_r²SCAN": {"point_group_within_0.04_Å": "m", "in_words": "One Cl has 1 Cd at 2.65 Å, 2 Cd at 2.91 to 2.92 Å and 1 Te at 2.98 Å, and lies 1.10 Å from a site of Te, which in the perfect crystal has 4 neighbours at a mean 2.84 Å. One Te lies between the sites, with 1 Cd at 2.74 Å, 1 Te at 2.82 Å, 1 Cl at 2.98 Å and 2 Cd at 3.26 to 3.28 Å. The host's other largest moves are Cd by 0.87 Å, Cd by 0.35 Å, Te by 0.34 Å and Te by 0.34 Å.", "nearest_atoms_Å": ["Te 1.05 -1.06 -0.06", "Cl -1.05 1.06 0.06", "Cd -2.19 2.19 -2.04", "Cd 1.25 -1.26 -2.79", "Te 3.04 -3.05 0.02", "Cd 1.41 1.86 1.40", "Cd -1.85 -1.42 1.39", "Te -0.44 -3.12 -3.85", "Te 3.11 0.43 -3.84"]}, "Bader_charges_and_volumes_in_r²SCAN": "Cl -0.68 e and 31.4 Å³; Te -0.24 e and 39.8 Å³; the perfect host's Cd +0.62 e and 24.9 Å³; the perfect host's Te -0.62 e and 45.6 Å³", "elastic_dipole_eV": {"r²SCAN": [6.1, 6.1, 10.7, -1.3, 1.3, -0.4], "HSE06": [6.5, 6.5, 11.0, -1.2, 1.2, -0.5], "DD-r²SCAN": [6.5, 6.5, 11.2, -1.1, 1.1, -0.6]}, "relaxation_volume_Å3": {"r²SCAN": 30.2, "HSE06": 32.5, "DD-r²SCAN": 30.8}, "relaxation_volume_with_the_Fermi_level_at_the_conduction_band_Å3": {"r²SCAN": 43.0, "HSE06": 46.2, "DD-r²SCAN": 44.2}}, "saddle": {"charge": 1, "net_spin_μB": 0, "structure_in_r²SCAN": {"point_group_within_0.04_Å": "mm2", "in_words": "One Cl lies between the sites, with 1 Cd at 2.56 Å and 2 Te at 2.74 Å. One Cd has 1 Cl at 2.56 Å and 2 Te at 2.69 Å, and lies 0.90 Å from a site of Cd, which in the perfect crystal has 4 neighbours at a mean 2.84 Å. The host's other largest moves are Te by 0.46 Å and Te by 0.46 Å.", "nearest_atoms_Å": ["Cl 0.00 -1.28 0.00", "Cd 0.00 1.28 0.00", "Te -1.79 2.19 1.79", "Te 1.79 2.19 -1.79", "Te 1.93 -1.48 1.93", "Te -1.93 -1.48 -1.93"]}, "Bader_charges_and_volumes_in_r²SCAN": "Cl -0.48 e and 28.3 Å³; Cd +0.70 e and 26.9 Å³", "elastic_dipole_eV": {"r²SCAN": [8.2, 10.2, 8.2, 0.0, 0.5, 0.0], "HSE06": [8.2, 10.4, 8.2, 0.0, 0.5, 0.0], "PBEsol": [8.0, 10.1, 8.0, 0.0, 0.4, 0.0], "DD-r²SCAN": [8.4, 10.4, 8.4, 0.0, 0.5, 0.0]}, "relaxation_volume_Å3": {"r²SCAN": 35.1, "HSE06": 36.1, "PBEsol": 33.8, "DD-r²SCAN": 34.8}, "relaxation_volume_with_the_Fermi_level_at_the_conduction_band_Å3": {"r²SCAN": 47.9, "HSE06": 49.8, "PBEsol": 45.1, "DD-r²SCAN": 48.2}}, "hop": {"largest_moves_between_its_ends": "Cl by (1.6, 0.0, 1.6) Å, Te by (1.0, 0.2, 1.0) Å and Te by (1.0, -0.2, 1.0) Å", "barrier_eV": {"r²SCAN": 0.52, "HSE06": 0.64, "DD-r²SCAN": 0.65}, "migration_dipole_eV": {"r²SCAN": [0.6, 2.6, 0.6, 0.0, 0.5, 0.0], "HSE06": [0.1, 2.4, 0.1, 0.0, 0.5, 0.0], "DD-r²SCAN": [0.4, 2.4, 0.4, 0.0, 0.5, 0.0]}, "migration_volume_Å3": {"r²SCAN": 4.9, "HSE06": 3.6, "DD-r²SCAN": 4.0}, "slopes_of_the_barrier": {"meV_per_%_of_biaxial_strain": {"(0 0 1), (1 0 0)": {"r²SCAN": -24, "HSE06": -23, "DD-r²SCAN": -23}, "(0 1 0)": {"r²SCAN": 23, "HSE06": 28, "DD-r²SCAN": 25}}, "meV_per_%_of_strain_under_uniaxial_stress": {"[1 1 0], [1 -1 0], [0 1 1], [0 1 -1]": {"r²SCAN": -12, "HSE06": -11, "DD-r²SCAN": -11}, "[1 0 -1]": {"r²SCAN": 16, "HSE06": 18, "DD-r²SCAN": 17}, "[1 0 1]": {"r²SCAN": 7, "HSE06": 9, "DD-r²SCAN": 8}}}, "classical_rates_with_an_assumed_prefactor_of_1e13_per_s": {"at_400_°C": {"log10_of_hops_per_s": {"r²SCAN": 9.1, "HSE06": 8.2, "DD-r²SCAN": 8.1}, "factor_at_1_GPa_of_pressure": {"r²SCAN": 0.59, "HSE06": 0.68, "DD-r²SCAN": 0.65}, "range_of_the_methods_in_decades": 1.0}}}, "agreement_of_the_methods": "Each of the defect's volumes and slopes has 3 to 4 methods. Of the 10 that aren't close to zero, they agree on every sign, and their range is a median 8% of the largest size.", "series_in_r²SCAN": {"hydrostatic_pressure": {"volume_change_%": [-1.5, 0.0, 1.5], "pressure_GPa": [0.63, 0.0, -0.58], "lowest_form": {"mean_distance_from_Cl_to_its_3_nearest_Cd_Å": [2.811, 2.827, 2.842]}, "saddle": {"mean_distance_from_Cl_to_its_1_nearest_Cd_Å": [2.551, 2.559, 2.566]}, "barrier_eV": [0.542, 0.522, 0.505]}, "biaxial_strain_on_(0 0 1)_unless_another_is_named": {"strain_%": [-2.0, -1.0, 0.0, 1.0, 2.0], "stress_GPa": [-0.84, -0.41, 0.0, 0.38, 0.74], "volume_change_per_unit_strain": 0.65, "lowest_form": {"plane": ["(0 0 1)", "(0 0 1)", null, "(0 1 0)", "(0 1 0)"], "mean_distance_from_Cl_to_its_3_nearest_Cd_Å": [2.807, 2.816, 2.827, 2.883, 2.911]}, "saddle": {"plane": ["(0 1 0)", "(0 1 0)", null, "(0 0 1)", "(0 0 1)"], "mean_distance_from_Cl_to_its_1_nearest_Cd_Å": [2.556, 2.557, 2.559, 2.566, 2.567]}, "barrier_eV": [0.621, 0.571, 0.522, 0.558, 0.603]}, "uniaxial_stress_along_[1 1 0]_unless_another_is_named": {"strain_%": [-1.0, 0.0, 1.0], "stress_GPa": [-0.4, 0.0, 0.39], "volume_change_per_unit_strain": 0.33, "lowest_form": {"direction": ["[1 1 0]", null, "[0 1 -1]"], "mean_distance_from_Cl_to_its_3_nearest_Cd_Å": [2.812, 2.827, 2.877]}, "saddle": {"direction": ["[1 0 -1]", null, "[1 1 0]"], "mean_distance_from_Cl_to_its_1_nearest_Cd_Å": [2.558, 2.559, 2.562]}, "barrier_eV": [0.546, 0.522, 0.55]}}, "run_times": ["r²SCAN relaxation and search for lower states of the perfect supercell, in the DFT code (256 atoms): 874 s on 32 vCPUs (Intel Xeon).", "r²SCAN relaxation and search for lower states, in the DFT code (257 atoms): 1,117 s on 32 vCPUs (AMD EPYC 9755).", "r²SCAN relaxations and searches for lower states under strain of the perfect supercell, in the DFT code, 6 runs (256 atoms): 649 to 2,309 s each on 32 vCPUs (AMD EPYC, AMD EPYC 9755, Intel Xeon 6975P-C).", "r²SCAN relaxations and searches for lower states under strain, in the DFT code (257 atoms): 6,549 s on 32 vCPUs (Intel Xeon 6975P-C).", "r²SCAN saddle search and search for lower states, in the DFT code (257 atoms): 3,910 s on 32 vCPUs (AMD EPYC 9755).", "r²SCAN saddle searches and searches for lower states under strain, in the DFT code (257 atoms): 9,169 s on 32 vCPUs (Intel Xeon 6975P-C).", "HSE06 relaxation and search for lower states of the perfect supercell, in the DFT code (256 atoms): 171 s on one H100.", "HSE06 relaxation and search for lower states, in the DFT code (257 atoms): 195 s on one H100.", "HSE06 saddle search and search for lower states, in the DFT code (257 atoms): 199 s on one H100.", "PBEsol relaxation and search for lower states of the perfect supercell, in the DFT code (256 atoms): 576 s on 32 vCPUs (AMD EPYC 9755).", "PBEsol relaxation and search for lower states, in the DFT code (257 atoms): 1,026 s on 32 vCPUs (Intel Xeon 6975P-C).", "PBEsol saddle search and search for lower states, in the DFT code (257 atoms): 563 s on 32 vCPUs (AMD EPYC 9755).", "DD-r²SCAN relaxation and search for lower states of the perfect supercell, in the DFT code (256 atoms): 246 s on one H100.", "DD-r²SCAN relaxation and search for lower states, in the DFT code (257 atoms): 305 s on one H100.", "DD-r²SCAN saddle search and search for lower states, in the DFT code (257 atoms): 346 s on one H100."]}